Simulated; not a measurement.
{"formula": "FeCO3", "space_group": "R-3c", "property": "the electronic and static permittivities, Born charges and optical vibrations at Γ", "method": {"name": "the dielectric response, starting from the crystal as relaxed in r²SCAN0", "program": "our DFT code", "run_in": "r²SCAN, with HSE06's ε∞", "as_run": ["A magnet's response isn't set up here in r²SCAN0, so the crystal was relaxed again in r²SCAN. Its cell is then 0.3% larger, and its gap on the k-mesh is 1.03 eV."], "in_general": "Perturbation theory gives the electronic permittivity and, except in most magnets, the Born charges. Where it can't take the ground state's functional, another stands in. Harmonic vibrations give the ions' part. Against measurements, r²SCAN's electronic permittivity was typically 5% off (HSE06's 2%), at worst 31% high or 66% low, and the top frequency 3%. Across 120 crystals, r²SCAN's static permittivity was typically 4% off below 20, and 21% above. Our DFT code gives the electrons' response and force constants. A repeat uses VASP. Our own scripts take slopes where runs give only forces or Berry phases, impose symmetry and sum rules, find the modes, and apply Gonze and Lee's formulas.", "caveats": ["Our DFT code calculated the vibrations at Γ and the Born charges in r²SCAN, from the forces and the Berry phases with atoms moved, for the relaxed crystal, in its magnetic order and averaged over that order's domains. Perturbation theory here doesn't take that functional with spin, so the electronic permittivity is HSE06's, on the same structure. In our tests HSE06's electronic permittivity was 5% below the measured one in MnO, and 7 to 25% below PBEsol+U's in four oxides."]}, "notes": ["A magnet's response isn't set up here in r²SCAN0, so the crystal was relaxed again in r²SCAN. Its cell is then 0.3% larger, and its gap on the k-mesh is 1.03 eV.", "Our DFT code calculated the vibrations at Γ and the Born charges in r²SCAN, from the forces and the Berry phases with atoms moved, for the relaxed crystal, in its magnetic order and averaged over that order's domains. Perturbation theory here doesn't take that functional with spin, so the electronic permittivity is HSE06's, on the same structure. In our tests HSE06's electronic permittivity was 5% below the measured one in MnO, and 7 to 25% below PBEsol+U's in four oxides."], "values": {"electronic_permittivity": "3.22 (in HSE06, on the structure from r²SCAN)", "static_permittivity": 7.9, "refractive_index": "1.795 (in HSE06, on the structure from r²SCAN)", "birefringence": "0.225 (in HSE06, on the structure from r²SCAN)", "lowest_optical_vibration_at_Γ_in_cm⁻¹": "184 (in r²SCAN)", "highest_vibration_at_Γ_without_the_longitudinal_shift_in_cm⁻¹": "1393 (in r²SCAN)", "highest_vibration_at_Γ_with_the_longitudinal_shift_in_cm⁻¹": 1570}, "structure": {"cell": {"a": 4.667, "c": 15.294}, "sites": [["Fe", "6b", 0, 0, 0], ["C", "6a", 0, 0, 0.25], ["O", "18e", 0.2731, 0, 0.25]], "relaxed_in": "r²SCAN0", "starting_structure": "a measured one from the Crystallography Open Database"}, "notes_on_the_results": {"notes": ["Electronic permittivity ε∞, with the ions held: 3.49 in the plane of a and b and 2.70 along c, with a mean of 3.22. Well below the gap and above the vibrations, the mean gives a refractive index of 1.795, and the birefringence is 0.225, with the lower index for a field along c.", "Born charges in e, as means over directions: Fe +2.47, C +2.48 (principal values +0.34, +3.54 and +3.54), O −1.65 (principal values −2.74, −1.46 and −0.75).", "Static permittivity, with the ions free and the cell held: 8.60 in the plane of a and b and 6.48 along c, with a mean of 7.89. Of the 4.67 that the ions add to the mean, 1.43 comes from the vibration at 306 cm⁻¹ (kinetic energy 64% O and 30% Fe), 0.99 from that at 214 cm⁻¹ (61% Fe and 38% O) and 0.95 from that at 189 cm⁻¹ (58% O and 37% Fe). The lowest vibration that adds 0.1 or more is at 184 cm⁻¹ (60% Fe and 39% O), and adds 0.36. The polar vibrations' mean frequency, weighted by what each adds and taken over inverse squares, is 247 cm⁻¹.", "Optical vibrations at Γ, without the longitudinal shift, run from 184 to 1393 cm⁻¹, and number 27. The lowest one's kinetic energy is 60% Fe and 39% O, and the highest one's 74% C and 26% O. With the field that a long polar wave brings, the highest frequency in any direction is 1570 cm⁻¹.", "For comparison, the crystal was relaxed again and calculated wholly in PBEsol, with a U of 3.5 eV on Fe. Its volume there is 0.6% larger. That gives a mean electronic permittivity of 3.62 and a static one of 8.37, with the lowest vibration at 178 cm⁻¹."]}, "run_times": {"this_calculation": ["Our DFT code, r²SCAN single point, 3 runs (spin-polarised): from 36 s (20 atoms, 48 k-points) to 90 s (20 atoms, 200 k-points) on 16 vCPUs, summing to 3.4 min.", "Our DFT code, r²SCAN relaxation (20 atoms, 48 k-points, spin-polarised, 9 steps): 2.5 min on 16 vCPUs (Intel Xeon).", "Our DFT code, r²SCAN single point with band energies, 3 runs (10 atoms, 400 k-points, spin-polarised): from 23 s (bands at 34 k-points) to 99 s (bands at 327 k-points) on 16 vCPUs, summing to 2.5 min.", "Our DFT code, r²SCAN finite-difference Γ-point phonons with their ground state (10 atoms, 245 k-points, spin-polarised): 16 min on 16 vCPUs (Intel Xeon).", "Our DFT code, r²SCAN single point with Berry-phase polarisation, with its SCF unconverged (10 atoms, 448 k-points, spin-polarised): 3.0 min on 16 vCPUs (Intel Xeon).", "Our DFT code, r²SCAN single point with Berry-phase polarisation, 16 runs (10 atoms, 448 k-points, spin-polarised): 46 s to 9.1 min each on 16 vCPUs, summing to 64 min.", "Our DFT code, HSE06 single point (10 atoms, 100 k-points, spin-polarised): 5.8 min on 16 vCPUs (Intel Xeon).", "Our DFT code, HSE06 DFPT permittivity and Born charges with their ground state (10 atoms, 100 k-points, spin-polarised): 9.9 min on 16 vCPUs (Intel Xeon).", "Our DFT code, PBEsol+U single point, 4 runs (20 atoms, spin-polarised): from 16 s (36 k-points, light settings) to 94 s (48 k-points) on 4 vCPUs (Intel Xeon), summing to 3.3 min.", "Our DFT code, PBEsol+U single point, 2 runs (spin-polarised): 26 s (10 atoms, 400 k-points) and 64 s (20 atoms, 200 k-points) on 16 vCPUs (Intel Xeon).", "Our DFT code, PBEsol+U search for the lowest filling of the orbitals, 2 runs (20 atoms, 12 k-points, spin-polarised, light settings): 17 to 72 s each on 4 vCPUs (Intel Xeon).", "Our DFT code, PBEsol+U relaxation (20 atoms, 48 k-points, spin-polarised, 8 steps): 60 s on 16 vCPUs (AMD EPYC).", "Our DFT code, PBEsol+U single point with band energies, 3 runs (10 atoms, 400 k-points, spin-polarised): from 23 s (bands at 52 k-points) to 31 s (bands at 327 k-points) on 16 vCPUs (Intel Xeon), summing to 77 s.", "Our DFT code, PBEsol+U DFPT Γ-point phonons, permittivity and Born charges with their ground state (10 atoms, 144 k-points, spin-polarised): 7.2 min on 16 vCPUs (Intel Xeon).", "Together these used 32 vCPU-hours."]}}